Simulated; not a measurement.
{"formula": "Zr2TiNi3PdAs4", "space_group": "Pm", "property": "band gap", "method": {"name": "HSE06, without phonons or spin–orbit coupling", "program": "dft", "known_error": "In our tests HSE06 closed several narrow gaps, of up to 0.3 eV, and an optical one of 0.75 eV. A zero can also be false where the real crystal has a lower symmetry."}, "values": {"band_gap_eV": 0.0}, "structure": {"cell": {"a": 6.365, "b": 3.782, "c": 7.312, "beta": 90.59}, "sites": [["Zr", "1a", 0, 0, 0], ["Zr", "1b", 0.0653, 0.5, 0.3744], ["Ti", "1a", 0.5087, 0, 0.8644], ["Ni", "1a", 0.4002, 0, 0.2412], ["Ni", "1a", 0.9034, 0, 0.6246], ["Ni", "1b", 0.6856, 0.5, 0.1226], ["Pd", "1b", 0.1747, 0.5, 0.7456], ["As", "1a", 0.3235, 0, 0.5544], ["As", "1a", 0.7627, 0, 0.3161], ["As", "1b", 0.3131, 0.5, 0.068], ["As", "1b", 0.7669, 0.5, 0.7893]], "relaxed_in": "r²SCAN", "starting_structure": "a calculated one from the Open Quantum Materials Database"}, "ground_state": {"method": "r²SCAN", "program": "dft", "energy_above_hull_meV_per_atom": 43, "band_gap_eV": 0.0, "magnetic_order": "none"}, "notes_on_the_results": {"notes": ["The valence and conduction bands overlap, by at least 0.30 eV."]}, "run_times": {"this_property": ["HSE06 single point with band energies (11 atoms, 105 k-points, bands at 16 k-points): 54 s on 16 vCPUs (AMD EPYC)."]}}